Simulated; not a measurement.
{"series": "Core levels of the products of the adsorption of SiMe3(OMe) on the metals, nitrides and oxides that meet in selective deposition", "what_changes": "the surface", "about": "These values are gathered from the members' own records, and the series may have further members that aren't given here. A pair of members is compared in the methods that have both. The methods disagree on it if two put it in opposite orders, each by more than any stated margin, and it's otherwise too close to tell if one is within that margin. Signs are counted likewise. A percentage is null where the mean size is within the margin. Agreement between methods doesn't show that they're right.", "quantities": [{"quantity": "shift from free SiMe3(OMe)'s Si bonded to O and 3 C, in eV", "methods_and_checks": ["Plane-wave PAW DFT in VASP 6.6.1, as the difference of total energies with and without a core hole, corrected on a surface for the hole's periodic images. Each functional takes the same structure, which r²SCAN+rVV10 in our DFT code relaxed, mostly from a learned potential's proposal. Each element's binding energies are tied to one measured line, so the functionals' agreement on their size shows little, and it's their changes between members that test them. The runs have a frozen core, and on our test molecules r²SCAN's 2p shifts of Al, Si, P and S were on average 6 to 7% larger than all-electron PySCF's, by up to 0.6 eV, and some metals' were off by as large a share or more. A small shift whose initial- and final-state parts nearly cancel can be off by a larger one. A member with unlike atoms of an element gives the sort that its note names. Unless the quantity names an element, that atom can be of another element from one member to the next, as the one that binds comes first. Outside metals each face has its own zero, its vacuum level, so a change of binding energy between faces includes that of their potentials, and spectra wouldn't show it as it stands. Members can differ in their site and coverage, and their own records have the known errors."], "members": [{"member": "Mo(110), with half a layer of O in threefold hollows (2×1)", "note": "2p3/2 of Si in C3H9Si, bonded to 3 C, and to O of the surface; counted from free SiMe3(OMe)'s Si bonded to O and 3 C; its sort is unchecked against measurements", "r²SCAN": -0.13, "RPBE": -0.22, "PBEsol": -0.11}, {"member": "hydroxylated monoclinic HfO₂(-111), with 2.3 terminal OH and 2.3 bridging OH per nm²", "note": "2p3/2 of Si in C3H9Si, bonded to 3 C, and to O of the surface; counted from free SiMe3(OMe)'s Si bonded to O and 3 C; its sort is unchecked against measurements", "r²SCAN": -0.11, "HSE06": -0.1, "PBEsol": -0.18}], "agreement": {"margin": 0.1, "all methods": {"on_each_member's_sign": {"agree": 1, "disagree": 0, "too_close_to_tell": 1}, "on_each_pair's_order": {"agree": 0, "disagree": 0, "too_close_to_tell": 1}}, "PBEsol against r²SCAN": {"on_each_member's_sign": {"agree": 2, "disagree": 0}, "on_each_pair's_order": {"agree": 0, "disagree": 0, "too_close_to_tell": 1}, "mean_difference": -0.025, "mean_absolute_difference_as_percent_of_the_mean_size": 37.5, "mean_absolute_difference_in_changes_between_members_as_percent_of_their_mean_size": null}}}, {"quantity": "shift from free SiMe3(OMe)'s O bonded to C and Si, in eV", "methods_and_checks": ["Plane-wave PAW DFT in VASP 6.6.1, as the difference of total energies with and without a core hole, corrected on a surface for the hole's periodic images. Each functional takes the same structure, which r²SCAN+rVV10 in our DFT code relaxed, mostly from a learned potential's proposal. Each element's binding energies are tied to one measured line, so the functionals' agreement on their size shows little, and it's their changes between members that test them. The runs have a frozen core, and on our test molecules r²SCAN's 2p shifts of Al, Si, P and S were on average 6 to 7% larger than all-electron PySCF's, by up to 0.6 eV, and some metals' were off by as large a share or more. A small shift whose initial- and final-state parts nearly cancel can be off by a larger one. A member with unlike atoms of an element gives the sort that its note names. Unless the quantity names an element, that atom can be of another element from one member to the next, as the one that binds comes first. Outside metals each face has its own zero, its vacuum level, so a change of binding energy between faces includes that of their potentials, and spectra wouldn't show it as it stands. Members can differ in their site and coverage, and their own records have the known errors."], "members": [{"member": "Mo(110), with half a layer of O in threefold hollows (2×1)", "note": "1s of O in CH3O, bonded to C, and to 3 Mo of the surface; counted from free SiMe3(OMe)'s O bonded to C and Si; its sort is unchecked against measurements", "r²SCAN": -0.41, "RPBE": -0.49, "PBEsol": -0.22}, {"member": "hydroxylated monoclinic HfO₂(-111), with 2.3 terminal OH and 2.3 bridging OH per nm²", "note": "1s of O in CH3O, bonded to C, and to Hf of the surface; counted from free SiMe3(OMe)'s O bonded to C and Si; its sort is unchecked against measurements", "r²SCAN": -1.48, "HSE06": -1.5, "PBEsol": -1.46}], "agreement": {"margin": 0.1, "all methods": {"on_each_member's_sign": {"agree": 2, "disagree": 0}, "on_each_pair's_order": {"agree": 1, "disagree": 0}}, "PBEsol against r²SCAN": {"on_each_member's_sign": {"agree": 2, "disagree": 0}, "on_each_pair's_order": {"agree": 1, "disagree": 0}, "mean_difference": 0.105, "mean_absolute_difference_as_percent_of_the_mean_size": 11.1, "mean_absolute_difference_in_changes_between_members_as_percent_of_their_mean_size": 15.9}}}, {"quantity": "shift from free SiMe3(OMe)'s C bonded to 3 H and O, in eV", "methods_and_checks": ["Plane-wave PAW DFT in VASP 6.6.1, as the difference of total energies with and without a core hole, corrected on a surface for the hole's periodic images. Each functional takes the same structure, which r²SCAN+rVV10 in our DFT code relaxed, mostly from a learned potential's proposal. Each element's binding energies are tied to one measured line, so the functionals' agreement on their size shows little, and it's their changes between members that test them. The runs have a frozen core, and on our test molecules r²SCAN's 2p shifts of Al, Si, P and S were on average 6 to 7% larger than all-electron PySCF's, by up to 0.6 eV, and some metals' were off by as large a share or more. A small shift whose initial- and final-state parts nearly cancel can be off by a larger one. A member with unlike atoms of an element gives the sort that its note names. Unless the quantity names an element, that atom can be of another element from one member to the next, as the one that binds comes first. Outside metals each face has its own zero, its vacuum level, so a change of binding energy between faces includes that of their potentials, and spectra wouldn't show it as it stands. Members can differ in their site and coverage, and their own records have the known errors."], "members": [{"member": "Mo(110), with half a layer of O in threefold hollows (2×1)", "note": "1s of C in CH3O, bonded to 3 H and O; counted from free SiMe3(OMe)'s C bonded to 3 H and O; its sort is unchecked against measurements", "r²SCAN": -0.86, "RPBE": -0.98, "PBEsol": -0.82}, {"member": "hydroxylated monoclinic HfO₂(-111), with 2.3 terminal OH and 2.3 bridging OH per nm²", "note": "1s of C in CH3O, bonded to 3 H and O; counted from free SiMe3(OMe)'s C bonded to 3 H and O; its sort is unchecked against measurements", "r²SCAN": -0.95, "HSE06": -0.94, "PBEsol": -0.98}], "agreement": {"margin": 0.1, "all methods": {"on_each_member's_sign": {"agree": 2, "disagree": 0}, "on_each_pair's_order": {"agree": 0, "disagree": 0, "too_close_to_tell": 1}}, "PBEsol against r²SCAN": {"on_each_member's_sign": {"agree": 2, "disagree": 0}, "on_each_pair's_order": {"agree": 0, "disagree": 0, "too_close_to_tell": 1}, "mean_difference": 0.005, "mean_absolute_difference_as_percent_of_the_mean_size": 3.9, "mean_absolute_difference_in_changes_between_members_as_percent_of_their_mean_size": null}}}, {"quantity": "shift from free SiMe3(OMe)'s C bonded to 3 H and Si, in eV", "methods_and_checks": ["Plane-wave PAW DFT in VASP 6.6.1, as the difference of total energies with and without a core hole, corrected on a surface for the hole's periodic images. Each functional takes the same structure, which r²SCAN+rVV10 in our DFT code relaxed, mostly from a learned potential's proposal. Each element's binding energies are tied to one measured line, so the functionals' agreement on their size shows little, and it's their changes between members that test them. The runs have a frozen core, and on our test molecules r²SCAN's 2p shifts of Al, Si, P and S were on average 6 to 7% larger than all-electron PySCF's, by up to 0.6 eV, and some metals' were off by as large a share or more. A small shift whose initial- and final-state parts nearly cancel can be off by a larger one. A member with unlike atoms of an element gives the sort that its note names. Unless the quantity names an element, that atom can be of another element from one member to the next, as the one that binds comes first. Outside metals each face has its own zero, its vacuum level, so a change of binding energy between faces includes that of their potentials, and spectra wouldn't show it as it stands. Members can differ in their site and coverage, and their own records have the known errors."], "members": [{"member": "Mo(110), with half a layer of O in threefold hollows (2×1)", "note": "1s of C in C3H9Si, bonded to 3 H and Si; counted from free SiMe3(OMe)'s C bonded to 3 H and Si; its sort is unchecked against measurements", "r²SCAN": -0.57, "RPBE": -0.65, "PBEsol": -0.57}, {"member": "hydroxylated monoclinic HfO₂(-111), with 2.3 terminal OH and 2.3 bridging OH per nm²", "note": "1s of C in C3H9Si, bonded to 3 H and Si; counted from free SiMe3(OMe)'s C bonded to 3 H and Si; its sort is unchecked against measurements", "r²SCAN": -0.5, "HSE06": -0.49, "PBEsol": -0.56}], "agreement": {"margin": 0.1, "all methods": {"on_each_member's_sign": {"agree": 2, "disagree": 0}, "on_each_pair's_order": {"agree": 0, "disagree": 0, "too_close_to_tell": 1}}, "PBEsol against r²SCAN": {"on_each_member's_sign": {"agree": 2, "disagree": 0}, "on_each_pair's_order": {"agree": 0, "disagree": 0, "too_close_to_tell": 1}, "mean_difference": -0.03, "mean_absolute_difference_as_percent_of_the_mean_size": 5.6, "mean_absolute_difference_in_changes_between_members_as_percent_of_their_mean_size": null}}}, {"quantity": "shift from the substrate's own line, of a surface atom that the species has changed, in eV", "methods_and_checks": ["Plane-wave PAW DFT in VASP 6.6.1, as the difference of total energies with and without a core hole, corrected on a surface for the hole's periodic images. Each functional takes the same structure, which r²SCAN+rVV10 in our DFT code relaxed, mostly from a learned potential's proposal. Each element's binding energies are tied to one measured line, so the functionals' agreement on their size shows little, and it's their changes between members that test them. The runs have a frozen core, and on our test molecules r²SCAN's 2p shifts of Al, Si, P and S were on average 6 to 7% larger than all-electron PySCF's, by up to 0.6 eV, and some metals' were off by as large a share or more. A small shift whose initial- and final-state parts nearly cancel can be off by a larger one. A member with unlike atoms of an element gives the sort that its note names. Unless the quantity names an element, that atom can be of another element from one member to the next, as the one that binds comes first. Outside metals each face has its own zero, its vacuum level, so a change of binding energy between faces includes that of their potentials, and spectra wouldn't show it as it stands. Members can differ in their site and coverage, and their own records have the known errors."], "members": [{"member": "Mo(110), with half a layer of O in threefold hollows (2×1)", "note": "3d5/2 of surface Mo bonded to O and 10 Mo, and to O of the species; its sort is unchecked against measurements", "r²SCAN": 0.26, "RPBE": 0.21, "PBEsol": 0.21}, {"member": "hydroxylated monoclinic HfO₂(-111), with 2.3 terminal OH and 2.3 bridging OH per nm²", "note": "4f7/2 of surface Hf bonded to 6 O, and to O of the species; its sort is unchecked against measurements", "r²SCAN": -0.15, "HSE06": -0.15, "PBEsol": -0.16}], "agreement": {"margin": 0.1, "all methods": {"on_each_member's_sign": {"agree": 2, "disagree": 0}, "on_each_pair's_order": {"agree": 1, "disagree": 0}}, "PBEsol against r²SCAN": {"on_each_member's_sign": {"agree": 2, "disagree": 0}, "on_each_pair's_order": {"agree": 1, "disagree": 0}, "mean_difference": -0.03, "mean_absolute_difference_as_percent_of_the_mean_size": 14.6, "mean_absolute_difference_in_changes_between_members_as_percent_of_their_mean_size": 9.8}}}]}